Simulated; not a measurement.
{"formula": "TlCuZrSe3", "space_group": "Cmcm", "property": "lattice thermal conductivity", "of": {"temperature_K": 300}, "method": {"name": "the phonons' Boltzmann equation with three-phonon, four-phonon and isotope scattering, and wave-like tunnelling between branches, on forces from r²SCAN", "program": "The DFT code, phono3py 4.13 and FourPhonon 1.3, with our own scripts for the force constants", "known_error": "In our test of r²SCAN near 300 K on 7 crystals with such strongly damped phonons, it was typically a factor of 1.4 from the measured value, and mostly too low."}, "notes": ["The crystal is taken as perfectly ordered, and any mixing of its elements on one kind of site, as in a solid solution, would usually lower the conductivity, and greatly if their masses differ widely.", "The conductivity is a mean over directions, for the perfect lattice as it is at 0 K, whether or not that survives to this temperature.", "The force constants were fitted to the forces in 118 randomly displaced supercells, with Born charges found by perturbation theory with r²SCAN.", "The strongest bonds set the cubic forces' share, which says little of a loosely held atom.", "The carriers' medians are weighted by the heat that each mode carries, and that of the free path needn't be the product of the other two. These medians follow whichever modes still carry the heat, so more scattering can raise them.", "The carriers' speed along a direction is only its part that way, and the figures that name no direction are of the mean.", "Branches are counted from the lowest at each wavevector.", "The phonons' mesh has 750 wavevectors, and a listed mode's share of the heat is that of all its equivalent wavevectors together. The modes nearest Γ also stand for the longer waves that the mesh misses, so their shares, and those of the lowest frequencies, depend on the mesh. The four-phonon rates are sampled at random, so the lifetime and share of a mode that is scattered mostly that way can be far off.", "Tunnelling between branches is in the conductivity, and is left out of the shares of the heat and of the medians.", "An element's sites are numbered in the order in which the structure lists them.", "Wavevectors q are in the reciprocal axes of the conventional cell. After ≡ comes the shortest equivalent one.", "The vibrations are calculated without spin–orbit coupling, which can shift them with such heavy atoms.", "The remaining notes are on the crystal's structure and ground state.", "r²SCAN puts Cu's and Ag's filled d levels too high, so such a compound's gap is typically 0.6 to 1.1 eV too narrow, and can close."], "caution": "Some of these results are doubtful; see the notes after them.", "values": {"conductivity_W_per_m_K": 1.1, "conductivity_by_axis_W_per_m_K": {"a": 1.6, "b": 0.36, "c": 1.2}, "isotopically_pure_conductivity_W_per_m_K": 1.1, "conductivity_in_100_nm_grains_W_per_m_K": 0.97, "conductivity_by_axis_within_one_100_nm_grain_W_per_m_K": {"a": 1.4, "b": 0.26, "c": 1.2}, "frequency_below_which_heat_is_carried_in_100_nm_grains_cm-1": {"50%": 74, "90%": 158}, "percent_of_heat_by_the_lowest_three_branches_in_100_nm_grains": 20, "lattice_thermal_diffusivity_mm2_per_s": 0.64, "isochoric_heat_capacity_MJ_per_m3_K": 1.66, "heat_carriers": {"median_free_path_nm": 3.1, "median_speed_km_per_s": 1.8, "median_lifetime_ps": 1.6, "percent_of_heat_capacity_that_carries_half_the_heat": 5.9}, "heat_carriers_along_the_best_direction": {"median_speed_km_per_s": 1.6, "median_lifetime_ps": 1.7, "percent_of_heat_capacity_that_carries_half_the_heat": 3.1}, "heat_carriers_along_the_worst_direction": {"median_speed_km_per_s": 1.5, "median_lifetime_ps": 18, "percent_of_heat_capacity_that_carries_half_the_heat": 0.07}, "frequency_below_which_heat_is_carried_cm-1": {"50%": 69, "90%": 148}, "percent_of_heat_by_frequency_cm-1": {"0 to 20": 15, "20 to 40": 14, "40 to 60": 12, "60 to 80": 16, "80 to 100": 7, "100 to 120": 15, "120 to 140": 9, "140 to 160": 3, "160 to 180": 3, "180 to 200": 4, "over 200": 2}, "percent_of_heat_by_branch": {"1": 7, "2": 9, "3": 10, "4": 1, "5": 2, "6": 2, "7 to 36": 69}, "modes_that_carry_the_most_heat": [{"branch": 3, "at": "q = (0, 1/5, 0)", "equivalent_wavevectors": 2, "frequency_cm-1": 12, "speed_km_per_s": 2.6, "lifetime_ps": 80, "percent_of_heat": 3.3}, {"branch": 3, "at": "q = (1/15, 0, 0)", "equivalent_wavevectors": 2, "frequency_cm-1": 21, "speed_km_per_s": 3.1, "lifetime_ps": 32, "percent_of_heat": 2.6}, {"branch": 2, "at": "q = (0, 0, 1/5)", "equivalent_wavevectors": 2, "frequency_cm-1": 13, "speed_km_per_s": 1.8, "lifetime_ps": 34, "percent_of_heat": 1.2}, {"branch": 2, "at": "q = (1/15, 0, 0)", "equivalent_wavevectors": 2, "frequency_cm-1": 11, "speed_km_per_s": 1.8, "lifetime_ps": 38, "percent_of_heat": 1.1}, {"branch": 2, "at": "q = (1/15, 1/5, 0)", "equivalent_wavevectors": 4, "frequency_cm-1": 13, "speed_km_per_s": 1.6, "lifetime_ps": 31, "percent_of_heat": 1.1}, {"branch": 2, "at": "q = (0, 1/5, 1/5)", "equivalent_wavevectors": 4, "frequency_cm-1": 15, "speed_km_per_s": 1.7, "lifetime_ps": 21, "percent_of_heat": 1.0}, {"branch": 1, "at": "q = (1/15, 1/5, 0)", "equivalent_wavevectors": 4, "frequency_cm-1": 12, "speed_km_per_s": 1.7, "lifetime_ps": 24, "percent_of_heat": 0.9}, {"branch": 3, "at": "q = (1/15, 1/5, 0)", "equivalent_wavevectors": 4, "frequency_cm-1": 24, "speed_km_per_s": 2.8, "lifetime_ps": 8.2, "percent_of_heat": 0.9}], "heat_capacity_weighted_anharmonic_linewidth_percent_of_frequency": 5.4, "cubic_forces_at_classical_thermal_displacements_percent_of_harmonic": 23, "four_phonon_percent_of_heat_carrying_phonons_scattering": 20, "tunnelling_percent_of_conductivity": 19}, "measured": ["Measured: thermal conductivity 1.15 W/(m K) (295 K).", "Measured: thermal conductivity 0.88 W/(m K) (295 K)."], "structure": {"cell": {"a": 3.872, "b": 14.686, "c": 10.185}, "sites": [["Tl", "4c", 0, 0.2509, 0.25], ["Cu", "4c", 0, 0.5356, 0.25], ["Zr", "4a", 0, 0, 0], ["Se", "4c", 0, 0.9341, 0.25], ["Se", "8f", 0, 0.3749, 0.552]], "relaxed_in": "r²SCAN", "starting_structure": "a calculated one from the Materials Project"}, "ground_state": {"method": "r²SCAN", "program": "dft", "energy_above_hull_meV_per_atom": 0, "magnetic_order": "none"}, "notes_on_the_results": {"notes": ["The conductivity would be 25% higher without four-phonon scattering, and 3% lower in the relaxation-time approximation.", "Our own correction for the longest sound waves, which phono3py's mesh samples poorly, gives 5% of the conductivity.", "The grains' walls are taken to scatter every phonon. The conductivity in grains includes 0.20 W/(m K) of tunnelling, which was calculated again with the walls' scattering added to the modes' widths. The values by axis within one grain include tunnelling.", "Tunnelling isn't calculated again for the mean values without four-phonon scattering and with one isotope of each element, but is held at 0.20 W/(m K).", "By the fitted force constants, the lowest optical mode at Γ is 29 cm⁻¹, moving the atoms mostly along c, with 54% of its kinetic energy on Tl, 28% on Zr and 16% on Se (11% on Se1); and the lowest mode of the waves that double the cell, at the zone-boundary point q = (1, 0, 0) ≡ (0, 1, 0), is 9 cm⁻¹, moving the atoms mostly along c, with 34% of its kinetic energy on Zr, 32% on Se (16% on Se1 and 16% on Se2) and 30% on Tl. Under 40 cm⁻¹ the fit can be off by tens of cm⁻¹, and can hide a weak instability. A mode can be low because its atoms are heavy, so these shares needn't show which atom is held most loosely.", "At 300 K its phonons are strongly damped. Heat then also shifts their frequencies, which is left out, and can change the value by a third or more.", "A separate calculation of its harmonic spectrum, by frozen waves, found no imaginary mode at its own wavevectors."]}, "run_times": {"this_property": ["Drawing of randomly displaced supercells: 2 s on 4 vCPUs (AMD EPYC).", "r²SCAN single point, 106 runs: from 10 s (36 atoms, 10 k-points) to 89 s (60 atoms, 18 k-points) on 16 vCPUs, summing to 40 min.", "r²SCAN single point, 16 runs (36 atoms, 2×2×2 k-mesh): 31 to 40 s each on 4 vCPUs (AMD EPYC), summing to 9.5 min.", "r²SCAN DFPT permittivity and Born charges with their ground state (12 atoms, 144 k-points, 972-point k-mesh for the density and further k-points of its own for the field's response): 1.9 min on 16 vCPUs (AMD EPYC).", "phono3py and FourPhonon, phonon Boltzmann transport with three-phonon scattering and randomly sampled four-phonon processes, after a fit of force constants to given forces (12 atoms, 750 three-phonon q-points): 5.3 min on 16 vCPUs (AMD EPYC).", "Together these used 13 vCPU-hours."]}}